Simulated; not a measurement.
{"formula": "SiS2", "space_group": "I-42d", "property": "band gap", "method": {"name": "HSE06, without phonons or spin–orbit coupling, but for the values that name the coupling", "program": "dft"}, "notes": ["HSE06's band edges were sought on its k-mesh, at points where the ground state's bands lie at or near their edges, and where its own levels pointed to a narrower gap. So a place that symmetry doesn't fix is usually taken from those bands, and is only rough.", "Coordinates of k are in the reciprocal axes of the conventional cell.", "The remaining notes are on the crystal's structure and ground state.", "The measured crystal that matches it was made under high pressure, and may be only metastable at normal pressure.", "A real form can lie above another if it is made at high pressure or temperature. DFT can also misrank two forms, as r²SCAN puts rutile above anatase, and hcp Co above bcc."], "caution": "The crystal's structure or ground state is in some doubt; see the notes after the results.", "structure": {"cell": {"a": 5.553, "c": 8.698}, "sites": [["Si", "4a", 0, 0, 0], ["S", "8d", 0.2177, 0.25, 0.125]], "relaxed_in": "r²SCAN", "starting_structure": "a measured one from the Crystallography Open Database"}, "values": {"band_gap_eV": 4.2, "gap_type": "indirect", "valence_top_at": "near k = (0.68, 0, 0)", "conduction_bottom_at": "Γ", "least_direct_gap_eV": 4.33, "least_direct_gap_at": "Γ", "band_gap_with_spin_orbit_eV": 4.2}, "ground_state": {"method": "r²SCAN", "program": "dft", "energy_above_hull_meV_per_atom": 22, "band_gap_eV": 3.53, "magnetic_order": "none"}, "notes_on_the_results": {"notes": ["Spin–orbit coupling doesn't change the gap in r²SCAN on this structure, and so is taken not to change HSE06's.", "The remaining notes are on the crystal's structure and ground state.", "The crystal lies 22 meV per atom above another structure of this formula, one built by analogy with a form of GeS₂, in space group P2_1/c, whose strongest bonds, judged by their lengths, form layers."], "on_the_method": {"known_error": "In our tests on crystals other than halides to which it gave 4 to 6 eV, HSE06 missed 14 measured band gaps by 0.4 eV on average, nearly always too narrow, and 28 edges of absorption by as much, either way."}}, "run_times": {"this_property": ["HSE06 single point with band energies (6 atoms, 75 k-points, bands at 2 k-points): 13 s on 16 vCPUs (AMD EPYC).", "r²SCAN+SOC single point with band energies (6 atoms, 75 k-points, with a search for the band edges): 18 s on 16 vCPUs (Intel Xeon).", "Together these used 8.3 vCPU-minutes.", "Of these, the runs added for a study of the band edges with spin–orbit coupling used 4.8 vCPU-minutes."]}}